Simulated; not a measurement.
{"formula": "SrTe3O8", "space_group": "P4_2/m", "property": "point defect", "of": {"defect": "interstitial H"}, "method": {"name": "HSE06 supercell at one k-point, with the atoms held where r²SCAN left them after a search in PBEsol, and corrected for its size", "program": "VASP 6.6.1, with our DFT code for the band gap and the permittivities, and pydefect 0.10.1 for the correction"}, "notes": ["Charges from +1 to −1 were calculated, in a supercell of 48 atoms whose images lie 9.6 Å apart. There, at one mean-value k-point, away from Γ, VASP relaxed 13 defect structures with PBEsol, and then, with r²SCAN, the best at each charge that the defect held. A relaxation stops, often at its first step in the second functional, once it is predicted to gain under 4 meV more in the first or 8 meV in the second, and that gain is counted. One that runs out of steps may have up to 50 meV left. The size correction (after Kumagai and Oba) uses a static permittivity of 19 to 30 by axis.", "Only its likeliest places were calculated, so a lower one may have been missed. Only the nearest neighbours are listed, so longer bonds may be left out.", "The remaining notes are on the crystal's structure and ground state.", "The gap in r²SCAN is typically 20 to 30% too narrow, by our tests."], "caution": "Some of these results are doubtful; see the notes after them.", "structure": {"cell": {"a": 6.87, "c": 6.776}, "sites": [["Sr", "2e", 0, 0, 0.25], ["Te", "2c", 0, 0.5, 0], ["Te", "4j", 0.436, 0.2169, 0], ["O", "4j", 0.119, 0.2453, 0], ["O", "4j", 0.3231, 0.9541, 0], ["O", "8k", 0.1852, 0.5901, 0.1947]], "relaxed_in": "r²SCAN", "starting_structure": "a measured one from the Crystallography Open Database"}, "values": {"host_band_gap_eV": 3.72, "stable_charges": null, "transition_levels": [{"charges": "+1/-1", "above_valence_band_eV": null, "below_conduction_band_eV": null}]}, "ground_state": {"method": "r²SCAN", "program": "our DFT code", "energy_above_hull_meV_per_atom": 0, "magnetic_order": "none"}, "notes_on_the_results": {"notes": ["VASP then ran HSE06 on three of the defect's structures and on the perfect cell, with the atoms held. Those are the states that were stable in r²SCAN or might become so, and the hybrid hasn't tested any other charge. The valence-band top is the perfect cell's highest level, moved by r²SCAN's step from its k-point to the true top, and the gap of 3.7 eV is HSE06's by our DFT code. These values leave out spin–orbit coupling, which narrows the ground state's gap by 0.03 eV.", "As the Fermi level rises through the gap, the defect's charge seems to go from +1 to −1. (+1/−1) isn't settled: at a charge of 0, the search for a trapped electron found only one that has at most a quarter of its orbital on any one atom, and whose depth this method can't give. Such a carrier can still be a small polaron that one atom shares with its neighbours. By r²SCAN or r²SCAN+rVV10, with the self-interaction taken out, most that we examined had over two thirds of their orbital on seven atoms. Whatever that state's energy, the charges +1 and −1 cross 2.59 eV above the valence-band top and 1.13 eV below the conduction-band bottom, so the donor level is at least that deep. The charge of −1 may not be stable at all, since the state at a charge of 0 may lie lower.", "Counting from the valence-band top, the study from r²SCAN's energies, in the same gap, has (+1/−1) unsettled at 2.62 eV.", "At a charge of +1, it has 1 O at 0.97 Å. At a charge of −1, it has 1 O at 0.99 Å.", "In r²SCAN the lowest state at a charge of −1 came from the proton's own structure, and lies 0.03 eV below the best from the other starting structures. From +1 to that state the H stays bonded to O, and one Te–O bond lengthens from 1.92 to 2.43 Å.", "HSE06 often makes so wide a gap too narrow, by a few tenths of an eV or, in the widest, by over 2 eV, so levels may lie further from one edge or both than is given, and one just inside the true gap may be missed."], "on_the_method": {"known_error": "This sort of defect wasn't checked systematically, but donors' levels deeper than 0.1 eV were 0.3 eV from measured ones on average, and anion vacancies' 0.5 eV."}}, "run_times": {"this_property": ["Our DFT code, r²SCAN single point (24 atoms, 36 k-points): 11 s on 4 vCPUs (Intel Xeon).", "Our DFT code, HSE06 single point with band energies (24 atoms, 36 k-points, bands at 1 k-point): 76 s on 16 vCPUs (AMD EPYC).", "Our DFT code, r²SCAN single point with band energies (24 atoms, 54 k-points, bands at 4 k-points): 13 s on 4 vCPUs (AMD EPYC).", "Our DFT code, r²SCAN DFPT Γ-point phonons, permittivity and Born charges with their ground state (24 atoms, 36 k-points, further k-points of its own for the field's response): 92 s on 16 vCPUs (AMD EPYC).", "pydefect, finite-size charge corrections, 28 runs: 2 to 4 s each on 4 vCPUs, summing to 73 s.", "Its runs, timed or not, include those on the perfect crystal, and the semilocal search for the defect's structures."]}}